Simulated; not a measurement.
{"formula": "MnGa2I2Br6", "space_group": "C2/m", "property": "refractive index and optical absorption", "method": {"name": "r²SCAN+U+rVV10 by independent particles, moved to HSE06's gap, without excitons, local fields, phonons or spin–orbit coupling", "program": "dft", "known_error": "We have no test on magnets, and in our tests on 54 other crystals with direct gaps over 1.2 eV, it missed the refractive index measured below the gap by 3% on average."}, "notes": ["In a magnet one shift for all transitions is crude, and those within an ion's own shell, which colour many such crystals, are missing. Local fields would lower the index and the absorption most for light polarised perpendicular to its chains. If p, d or f levels of I form a band edge, spin–orbit coupling mixes them, which can brighten a weak or forbidden transition, though not one that parity forbids, and can shrink the spread between polarisations.", "Spin–orbit coupling, which is left out, narrows the band gap by an estimated 0.13 eV, and may move the onsets by as much.", "The onsets share the error of HSE06's gap. We have no test on such magnets, and in our tests on 44 magnetic insulators of 3d metals HSE06 missed the measured gap by 0.7 eV on average.", "The remaining notes are on the crystal's structure and ground state.", "In our tests on five chlorides and bromides, the gap in r²SCAN with a U was up to 1.5 eV too narrow.", "With spin–orbit coupling a gap in r²SCAN+U+rVV10 is usually too narrow, so it needn't be nearer the real one than the gap without.", "r²SCAN+U+rVV10 can choose the wrong magnetic order, or give one to a crystal that really has none."], "caution": "The crystal's structure or ground state is in some doubt; see the notes after the results.", "values": {"refractive_index_at_long_wavelengths": 1.92, "electronic_permittivity": 3.7, "refractive_index_at_589_nm": 1.98, "refractive_index_at_589_nm_by_polarisation": {"along b": 1.89, "nearly perpendicular to the bc plane": 1.98, "at 4° from c": 2.07}, "birefringence_at_long_wavelengths": 0.153, "birefringence_at_589_nm": 0.181, "abbe_number": 23, "onset_of_direct_absorption_at_1_per_μm_eV": 3.99, "onset_above_band_gap_eV": 0.34, "onset_of_direct_absorption_at_10_per_μm_eV": 4.67, "direct_absorption_at_589_nm_per_μm": 0, "efficiency_of_an_ideal_solar_cell_0.5_μm_thick_by_direct_absorption_percent": 0.1}, "structure": {"cell": {"a": 13.739, "b": 8.178, "c": 6.585, "beta": 90.9}, "sites": [["Mn", "2a", 0, 0, 0], ["Ga", "4i", 0.1732, 0, 0.6222], ["I", "4i", 0.1833, 0, 0.2381], ["Br", "4i", 0.3305, 0, 0.746], ["Br", "8j", 0.0801, 0.2223, 0.7526]], "relaxed_in": "r²SCAN+U+rVV10 (U = 1.7 eV on Mn)", "starting_structure": "a calculated one from the Open Quantum Materials Database"}, "ground_state": {"method": "r²SCAN+U+rVV10", "program": "dft", "energy_above_hull_meV_per_atom": 15, "magnetic_order": "antiferromagnetic"}, "notes_on_the_results": {"notes": ["Every transition is moved up by 0.71 eV, which makes the least direct gap 3.65 eV, as in HSE06. That is also its band gap.", "The transition across r²SCAN+U+rVV10's least direct gap is forbidden or nearly so: its Kane energy 2|p|²/m is under 0.01 eV. The first transition at that point whose mean Kane energy is 1 eV or more lies 0.50 eV higher.", "Direct absorption that is under 1 per μm, but can still matter in a thick piece, begins at the least direct gap of 3.65 eV.", "Some polarisation reaches 1 per μm at 3.89 eV, and at 4.12 eV all of them do, a spread of 0.23 eV. The first polarisation lies along b and the last at 9° from c, 90° apart.", "Up to 11 eV, the mean ε₂, smoothed by 0.1 eV, has a peak of 5.6 at 8.9 eV.", "The remaining notes are on the crystal's structure and ground state.", "The crystal's relaxation moved far from the starting structure."]}, "run_times": {"this_property": ["HSE06 single point with band energies (22 atoms, 16 k-points, bands at 6 k-points, spin-polarised): 97 s on 32 vCPUs (Intel Xeon).", "r²SCAN+U+rVV10 single point with independent-particle optics (22 atoms, 72 k-points, 254 bands, k·p interpolation between the k-points, spin-polarised): 3.5 min on 16 vCPUs (Intel Xeon).", "r²SCAN+U+rVV10 single point with independent-particle optics (22 atoms, 72 k-points, 1 k-point for the optics, 62 empty bands, spin-polarised): 58 s on 16 vCPUs (AMD EPYC).", "Together these used 2.1 vCPU-hours."]}}